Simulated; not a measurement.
{"formula": "NaOsCl6", "space_group": "P4_2/m", "property": "relaxed structure and formation energy", "method": {"name": "r²SCAN+rVV10", "program": "dft"}, "notes": ["A learned potential took the relaxation's first steps, and DFT finished it. No distortion of lower symmetry was looked for, except any that an order of spins or orbitals brings, so the crystal may be unstable against one.", "The values with spin–orbit coupling rest on a further run, with no atom moved and the spins started along c. All the others leave it out.", "The hull is built from a list of measured and predicted phases of these elements, in the same method. Most of those were relaxed by a learned potential and then loosely by DFT, which in a few left the potential's cell as it was.", "In our tests the cohesive energies of 22 transition metals missed by 0.4 eV per atom on average, and a compound carries its elements' errors in proportion.", "A label such as Cl1 counts that element's sites, in the structure's order.", "The formation energy is relative to bcc Na, hcp Os and Cl₂ molecules.", "Our list of phases has no other structure of this formula, so none was compared.", "Its gap is called direct or indirect in the zone of the magnetic cell, which is twice as large as the crystal's primitive cell and folds its bands.", "Without a U, the gap in r²SCAN+rVV10 of a compound with moments on an open d shell can be several times too narrow.", "With spin–orbit coupling a gap in r²SCAN+rVV10 is usually too narrow, so it needn't be nearer the real one than the gap without.", "The magnetic orders were compared without spin–orbit coupling, which is strong on Os, and can change which is lowest.", "r²SCAN+rVV10 can choose the wrong magnetic order, or give one to a crystal that really has none."], "caution": "Some of these results are doubtful; see the notes after them.", "structure": {"cell": {"a": 6.149, "c": 10.498}, "sites": [["Na", "2e", 0, 0, 0.25], ["Os", "2c", 0, 0.5, 0], ["Cl", "4j", 0.2133, 0.1908, 0], ["Cl", "8k", 0.2229, 0.6473, 0.1545]], "relaxed_in": "r²SCAN+rVV10", "before_relaxation": {"source": "a calculated one from the Open Quantum Materials Database", "space_group": "P4_2/m", "cell": {"a": 6.338, "c": 10.624}, "sites": [["Na", "2e", 0, 0, 0.25], ["Os", "2c", 0, 0.5, 0], ["Cl", "4j", 0.2087, 0.1995, 0], ["Cl", "8k", 0.2149, 0.6461, 0.1539]]}}, "values": {"formation_energy_eV_per_atom": -1.061, "energy_above_hull_meV_per_atom": 0, "cohesive_energy_eV_per_atom": 3.26, "band_gap_eV": 1.27, "gap_is_direct": false, "least_direct_gap_eV": 1.28, "density_g_per_cm3": 3.56, "volume_Å3_per_atom": 24.81, "magnetic_order": "antiferromagnetic", "kind_of_order_is_decided_in_this_method": true, "net_moment_μB_per_formula_unit": 0.0, "formation_energy_with_spin_orbit_eV_per_atom": -1.063, "band_gap_with_spin_orbit_eV": 1.1, "dimensions_of_bonding": 3, "is_polar": false, "nearest_neighbours_Å": {"Os–Cl": 2.31, "Na–Cl": 2.75}, "neighbours": {"Na": "8 Cl (4 at 2.75 and 4 at 3.16 Å) [NaCl₈ triangular dodecahedron]", "Os": "6 Cl at 2.31 Å [OsCl₆ octahedron]", "Cl1": "1 Os at 2.31 Å and 2 Na at 3.16 Å", "Cl2": "1 Os at 2.31 Å and 1 Na at 2.75 Å"}, "lowest_mixture_of_other_formulas": [{"formula": "OsCl5", "space_group": "P-1", "share_of_atoms": 0.75, "formation_energy_eV_per_atom": -0.674, "structure_is_from": "OQMD"}, {"formula": "NaCl", "space_group": "Fm-3m", "share_of_atoms": 0.25, "formation_energy_eV_per_atom": -2.147, "structure_is_from": "the Materials Project"}], "energy_above_that_mixture_meV_per_atom": -19}, "notes_on_the_results": {"notes": ["Through its 8 Cl, Na shares edges with 2 Na and 4 Os. Through its 6 Cl, Os shares edges with 4 Na.", "The relaxed crystal is itself among the listed phases, one from OQMD.", "Its band edges weren't searched for again with spin–orbit coupling, so its gap with that may be too wide."], "on_the_method": {"known_error": "On compounds with a large volume per atom in our tests, it missed measured formation enthalpies by 0.06 eV per atom and volumes by 1.7% on average. Its competing phases and elements may have used any of our builds. Put on one zero, their energies agreed within 0.13 meV per atom in nine of ten, but about one magnetic run in fifty ended in another state."}}, "run_times": {"relaxation_and_ground_state": ["The learned potential PET-MAD, first guess at the structure, which DFT may not use (16 atoms): 13 s on 4 vCPUs (Intel Xeon).", "r²SCAN+rVV10 single point, 4 runs (16 atoms): from 10 s (36 k-points, light settings) to 18 s (36 k-points, spin-polarised) on 4 vCPUs (Intel Xeon), summing to 62 s.", "r²SCAN+rVV10 single point, 8 runs (spin-polarised): from 6 s (16 atoms, 36 k-points, light settings) to 21 s (32 atoms, 54 k-points) on 16 vCPUs (AMD EPYC), summing to 1.7 min.", "r²SCAN+rVV10 relaxation (16 atoms, 75 k-points, spin-polarised, 6 steps): 13 s on 16 vCPUs (AMD EPYC).", "r²SCAN+rVV10 single point with band energies, 3 runs (32 atoms, spin-polarised): from 24 s (8 k-points, bands at 10 k-points) to 36 s (54 k-points, bands at 25 k-points) on 16 vCPUs, summing to 86 s.", "r²SCAN+rVV10+SOC single point with band energies (32 atoms, 8 k-points, bands at 10 k-points): 91 s on 16 vCPUs (Intel Xeon).", "Together these used 82 vCPU-minutes."]}}